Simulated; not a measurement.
{"material": "amorphous Mg₀.₉Sc₀.₁O₁.₀₅ on GaN", "family": "amorphous insulators on GaN and silicon carbide", "design": {"channel": "GaN", "host": "Mg", "guest": "Sc", "share": 0.1, "nitrogen": 0}, "what": "band alignment of amorphous Mg₀.₉Sc₀.₁O₁.₀₅ on GaN(0001)", "method": "The line-up is the mean of 4 stacks in r²SCAN, and the insulator's edges are the median of 4 vibrating cells in dielectric-dependent PBE0. All were quenched with the learned potential PET-MAD. The channel's edges are HSE06's, with spin–orbit coupling. The code is our DFT code, but for the channel's lattice and spin–orbit shift and the permittivity, which are VASP's. The interfaces are abrupt, with no interlayer. A stack has a gap if r²SCAN gives it over 0.3 eV at its one k-point. The others are averaged in, and the barriers are unsound if they are the majority. VASP is version 6.6.1, in our patched build r9 for the channel, and its unpatched build for the permittivity. Stacks and cells of the glass are tested by their structures, with limits of our own, and those that fail are left out of the means. A stack fails if no chain of bonds leads through its insulator, if it holds a molecule of N₂, or if it partly crystallised. A cell of the glass fails for either of the last two reasons, and also counts as partly crystallised if neighbouring cations' bond-order vectors q₆ overlap by over 0.5 on average. One with a bond between two anions is also run in r²SCAN on 2×2×2 k-points, and fails unless it has a gap of at least 0.5 eV there. Any that fail several tests are counted under only one. The method's own check against measurements was made without these tests. The optical permittivity is from r²SCAN in VASP.", "check_against_measurements": {"summary": "Barriers for holes were compared with 18 photoemission values from three groups, mostly of simple oxides on GaN. A change of insulator within one group's values was 0.63 eV off, against 1.03 eV for predicting no change, but among the metal oxides alone it was hardly better than predicting no change. Barriers for electrons failed the same check (1.6 eV off, no better than no change), and oxynitrides, the interface's own dipole and the other properties are unchecked.", "properties": {"barrier for holes": {"bar": "missed, with an error in a change of 0.63 eV, where 0.5 was allowed and predicting no change gives 1.03", "least_change_taken_as_resolved": "0.65 eV"}}, "failed": {"barrier for electrons": "an error in a change of 1.63 eV, against a bar of 0.50 and 1.60 for predicting no change"}}, "known_limit": "Against 12 measured cases on GaN and SiC, ten of this method's conduction edges were within about 0.8 eV, as often high as low. MgO's was about 3 eV too low, and that of an oxide of Al and Ti 1.5 eV too high. So a change in the barrier for electrons between insulators was no better than predicting none.", "caveats": ["By our own rule, a cell is partly crystallised if its cations' strongest Bragg peak is over half a perfect crystal's. Glassy ones have 0.15 to 0.4 of it, and some lie between.", "The hybrid's gaps of these glasses can miss those of real films by about 2 eV either way. Silica's is 9.9 eV against a measured 8.9 (Afanas'ev and Stesmans, 2000), and MgO's barriers on GaN are 2.3 eV for holes and 0.1 for electrons, against a measured 1.2 and 2.8 (Supardan and colleagues, 2019)."], "percent_of_stacks_with_a_gap": null, "channel_gap_ev": 3.154, "values": {"electron_barrier_ev": null, "hole_barrier_ev": null, "insulator_gap_ev": 5.602, "density_g_cm3": 2.96, "optical_permittivity": 3.025}, "standard_errors_of_sampling": {"electron_barrier_ev": null, "hole_barrier_ev": null, "insulator_gap_ev": 0.103, "density_g_cm3": 0.045, "optical_permittivity": 0.021}, "tests_of_the_structures": {"stacks": {"calculated": 10, "passed": 4, "partly_crystallised": 6}, "cells_of_the_glass": {"calculated": 6, "passed": 4, "partly_crystallised": 2}}, "definitions": "The barrier for holes is the channel's valence edge less the insulator's, and that for electrons is the insulator's conduction edge less the channel's. By our own rule, the glass's valence edge passes over one filled level for every 20 anions, which in oxides usually puts it 0.2 to 0.7 eV under the highest, and with nitrogen can put it further. Its conduction edge passes over up to as many empty levels that are spread over fewer than ten atoms.", "notes_on_the_results": {"why_null": "On GaN, this method put the conduction edge about 3 eV too low for MgO, and 1.5 eV too high for an oxide of Al and Ti, so it gives no barrier for electrons for insulators like those. Values of percent_of_stacks_with_a_gap and hole_barrier_ev that aren't known to be sound are left out."}, "run_times": ["r²SCAN and HSE06 on the channel's crystal in our DFT code (4 atoms): 11 s on 16 vCPUs (Intel Xeon).", "melt, quench and vibrations of the glass with PET-MAD, 6 runs (127 atoms): 2,487 to 2,578 s each on 4 vCPUs (AMD EPYC).", "r²SCAN relaxation of the glass in our DFT code, 6 runs (127 atoms): 144 to 797 s each on 16 vCPUs (AMD EPYC).", "levels of the glass in our DFT code, once with HSE06 and twice with dielectric-dependent PBE0, 6 runs (127 atoms): 471 to 939 s each on 16 vCPUs (AMD EPYC, Intel Xeon).", "melt and quench of the insulator on the channel with PET-MAD, 10 runs (310 atoms): 1,018 to 2,305 s each on 16 vCPUs (AMD EPYC, Intel Xeon).", "r²SCAN relaxation of the stack in our DFT code, 10 runs (400 atoms): 310 to 557 s each on 16 vCPUs (AMD EPYC, Intel Xeon)."]}